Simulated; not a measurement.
{"formula": "Nb5Al2C3", "space_group": "R-3m", "property": "electric field gradients and quadrupole couplings", "method": {"name": "r²SCAN", "program": "dft", "known_error": "In our tests on 74 crystals, 83 quadrupole couplings of various elements lay typically 10% from the measured ones, and within 25% four times in five, though small ones can be far off."}, "notes": ["The gradients are for atoms at rest. Vzz is the tensor's principal value of largest size. A coupling is the size of eQVzz/h, for the isotope's tabulated quadrupole moment Q (Stone, IAEA, INDC(NDS)-0833, 2021). A site's number counts its element's sites in the structure's order."], "structure": {"cell": {"a": 3.11, "c": 49.724}, "sites": [["Nb", "3a", 0, 0, 0], ["Nb", "6c", 0, 0, 0.1917], ["Nb", "6c", 0, 0, 0.2817], ["Al", "6c", 0, 0, 0.0966], ["C", "3b", 0, 0, 0.5], ["C", "6c", 0, 0, 0.3599]], "relaxed_in": "r²SCAN", "starting_structure": "a calculated one, made by putting other elements into a structure from the Materials Project or the Crystallography Open Database and relaxing it with the learned potential PET-OMat"}, "values": {"sites": {"Nb1": {"Vzz_1e21_V_per_m2": -1.31, "asymmetry": 0.0, "isotope": "93Nb", "quadrupole_coupling_size_MHz": 10.2, "highest_NQR_line_MHz": 1.7}, "Nb2": {"Vzz_1e21_V_per_m2": 4.4, "asymmetry": 0.0, "isotope": "93Nb", "quadrupole_coupling_size_MHz": 34.1, "highest_NQR_line_MHz": 5.68}, "Nb3": {"Vzz_1e21_V_per_m2": 4.29, "asymmetry": 0.0, "isotope": "93Nb", "quadrupole_coupling_size_MHz": 33.2, "highest_NQR_line_MHz": 5.53}, "Al": {"Vzz_1e21_V_per_m2": -4.12, "asymmetry": 0.0, "Vzz_axis": "along c", "isotope": "27Al", "quadrupole_coupling_size_MHz": 14.6, "highest_NQR_line_MHz": 4.39}, "C1": {"Vzz_1e21_V_per_m2": 0.12, "asymmetry": 0.0}, "C2": {"Vzz_1e21_V_per_m2": -0.15, "asymmetry": 0.0}}}, "ground_state": {"method": "r²SCAN", "program": "dft", "energy_above_hull_meV_per_atom": 0, "magnetic_order": "none"}, "notes_on_the_results": {"notes": ["By Löwdin's projections, Al's p orbital along the axis of Vzz holds 0.94 electrons, and the two across it 0.65 each on average. These counts move charge from anions to cations, so they compare only between sites with like neighbours, and to about 0.03 electron. In our tests such counts followed large changes of a gradient, but not always those of about 10%.", "At Nb1, Nb2, Nb3, C1 and C2, a coarser mesh of k-points may change the gradient by up to a quarter, or by 0.04 × 10²¹ V/m² where it is small."]}, "run_times": {"this_property": ["r²SCAN single point with electric field gradients, 2 runs (10 atoms): 6 s (1,323 k-points) and 12 s (2,704 k-points) on 16 vCPUs (AMD EPYC).", "r²SCAN single point (10 atoms, 676 k-points): 16 s on 4 vCPUs (AMD EPYC).", "Together these used 5.9 vCPU-minutes."]}}